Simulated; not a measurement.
{"formula": "Zr4MnBi", "space_group": "Pnma", "property": "altermagnetism and spin splitting", "method": {"name": "r²SCAN", "program": "dft", "known_error": "Its classing of a given order agreed with a second analysis for all 137 antiferromagnets in our tests, so it is as sure as the calculated order and structure."}, "notes": ["The values leave out spin–orbit coupling.", "The remaining notes are on the crystal's structure and ground state.", "r²SCAN can give a metal moments that are too large, or that the real one lacks, and can choose the wrong order."], "values": {"is_altermagnet": false, "largest_spin_moment_within_a_sphere_μB": 2.94, "best_other_order_less_best_altermagnet_meV_per_magnetic_atom": -95}, "structure": {"cell": {"a": 7.774, "b": 3.753, "c": 18.15}, "sites": [["Zr", "4c", 0.0048, 0.25, 0.0672], ["Zr", "4c", 0.0351, 0.25, 0.7898], ["Zr", "4c", 0.1319, 0.25, 0.5518], ["Zr", "4c", 0.1529, 0.25, 0.3518], ["Mn", "4c", 0.2478, 0.25, 0.9478], ["Bi", "4c", 0.2729, 0.25, 0.1873]], "relaxed_in": "r²SCAN", "starting_structure": "a calculated one from the Alexandria database"}, "ground_state": {"method": "r²SCAN", "program": "dft", "energy_above_hull_meV_per_atom": 43, "magnetic_order": "antiferromagnetic"}, "notes_on_the_results": {"notes": ["In the calculated order, spins are parallel out to 3.75 Å, and opposed in all of the Mn–Mn pairs at 4.69 Å and in all at 4.74 Å. The real crystal's pattern can be another.", "It isn't an altermagnet, since an inversion takes one spin's atoms to the other's, which makes the two spins' bands the same at every k-point. Of the orders that were searched, the best altermagnet lies 95 meV per Mn higher. That compares the best order of each sort on the structure and k-points of the search's rougher runs, and so leaves out what each gains by relaxing."]}}